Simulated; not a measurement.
{"formula": "Ni", "space_group": "Fm-3m", "property": "relaxed structure and formation energy", "method": {"name": "r²SCAN", "program": "dft", "known_error": "On elements in our tests, it missed measured volumes by 1.5% on average."}, "notes": ["A learned potential took the relaxation's first steps, and DFT finished it. No distortion of lower symmetry was looked for, except any that an order of spins or orbitals brings, so the crystal may be unstable against one.", "The hull is built from a list of measured and predicted phases of these elements, in the same method. Most of those were relaxed by a learned potential and then loosely by DFT, which in a few left the potential's cell as it was.", "In our tests the cohesive energies of 22 transition metals missed by 0.4 eV per atom on average, and a compound carries its elements' errors in proportion.", "The states at the Fermi level are averaged over about 0.1 eV.", "r²SCAN can give a metal moments that are too large, or that the real one lacks, and can choose the wrong order."], "values": {"formation_energy_eV_per_atom": 0.0, "energy_above_hull_meV_per_atom": 0, "cohesive_energy_eV_per_atom": 4.65, "band_gap_eV": 0.0, "states_at_fermi_level_per_eV_per_atom": 1.18, "unenhanced_sommerfeld_coefficient_mJ_per_K2_per_mol_of_atoms": 2.78, "density_g_per_cm3": 9.27, "volume_Å3_per_atom": 10.52, "magnetic_order": "ferromagnetic", "kind_of_order_is_decided_in_this_method": true, "net_moment_μB_per_formula_unit": 0.74, "dimensions_of_bonding": 3, "is_polar": false, "nearest_neighbours_Å": {"Ni–Ni": 2.46}, "neighbours": {"Ni": "12 Ni at 2.46 Å [cuboctahedron]"}}, "measured": ["Measured at 293 K: a = 3.524 Å (Suh et al., Journal of Materials Science, 1988; COD 9013024). The relaxed volume is 3.9% smaller.", "The measured cohesive energy is 4.48 eV per atom, with the zero-point energy taken out (quoted by Jana and Śmiga, arXiv:2611.38481, 2026).", "The measured magnetic order is ferromagnetic (quoted by Roman et al., arXiv:0905.0152, 2009).", "The measured net moment is 0.616 μB per formula unit, extrapolated to 0 K (quoted by Jones et al., arXiv:2203.11238, 2022).", "The measured Curie temperature is about 631 K, by ac calorimetry, on a single crystal (Connelly et al., Physical Review B, 1971).", "The measured positron lifetime in the perfect crystal is 106 ps, at room temperature, on an annealed foil (Cao et al., Journal of Nuclear Materials, 2011).", "The measured positron lifetime in a vacancy of Ni is 174 ps, the mean lifetime after electron irradiation, at room temperature, on a foil (Cao et al., Journal of Nuclear Materials, 2011).", "The measured bulk modulus is 187.6 GPa, extrapolated to 0 K (quoted by Li et al., arXiv:2102.01972, 2021).", "The measured isotropic shear modulus is 85.8 GPa (quoted by Burakovsky et al., arXiv:cond-mat/0004011, 2000). In a magnet, the spins and their domains can soften a measured modulus.", "The measured isotropic Young's modulus is 218 GPa, in a saturating magnetic field (assessed by Ledbetter and Reed, Journal of Physical and Chemical Reference Data, 1973). In a magnet, the spins and their domains can soften a measured modulus.", "The measured isotropic Poisson's ratio is 0.31, from Young's and shear moduli (quoted by Ledbetter and Reed, Journal of Physical and Chemical Reference Data, 1973).", "The measured hardness is 0.626 GPa, a Vickers hardness (quoted by Temesi et al., Materials, 2024).", "The measured longitudinal speed of sound is 5.79 km/s (quoted by Marsh, LASL Shock Hugoniot Data, 1980).", "The measured transverse speed of sound is 3.13 km/s (quoted by Marsh, LASL Shock Hugoniot Data, 1980).", "The measured Debye temperature is 472 K, from the elastic constants, on a single crystal (assessed by Ledbetter and Reed, Journal of Physical and Chemical Reference Data, 1973).", "The measured melting point is 1728 K (quoted by Naplekov and Yanovsky, arXiv:2508.06308, 2025).", "The measured heat capacity is 26.1 J/(K·mol of atoms), at 298.15 K (quoted by the CRC Handbook of Chemistry and Physics, 2000).", "The measured standard entropy is 29.9 J/(K·mol of atoms), at 298.15 K (quoted by the CRC Handbook of Chemistry and Physics, 2000).", "The measured linear thermal expansion is 13 × 10⁻⁶/K, at 300 K (quoted by Murzaev et al., Materials, 2023).", "The measured Grüneisen parameter is 1.9, from expansion, compressibility and heat capacity (assessed by Murali et al., arXiv:1504.03537, 2015).", "The measured resistivity is 7.04 μΩ cm, at 295 K (quoted by Milosevic et al., IEEE Transactions on Electron Devices, 2019).", "The measured Sommerfeld coefficient is 7.04 mJ/K² per mole of formula units, from the low-temperature heat capacity (quoted on the web site physics.rutgers.edu).", "The measured work function is 5.15 ± 0.1 eV, at room temperature, by photoelectric yield, on a polycrystalline film (Eastman, Physical Review B, 1970).", "The measured work function is 5.22 eV, of the clean (100) face, by photoelectric measurement, on a single crystal (Farnsworth and Madden, Journal of Applied Physics, 1961).", "The measured work function is 5.36 eV, on the (111) face, on a single crystal (quoted by Tran et al., arXiv:1902.07811, 2019).", "The measured heat of fusion is 17.6 kJ per mole of atoms (quoted by KnowledgeDoor's Elements Handbook).", "The measured formation enthalpy of a vacancy is 1.8 eV, by positron annihilation (quoted by Nandi and Valsakumar, arXiv:1109.3028, 2011).", "The measured anomalous Hall conductivity is about 1100 S/cm, in size, the intrinsic part, magnetised along [001], at 5 K, by Hall measurements at varied thickness, on films of 6 to 30 nm (Ye et al., arXiv:1105.5664, 2011).", "The measured binding energy of the core level of its Ni atoms is 852.65 ± 0.2 eV, for the 2p3/2 line, counted from the Fermi level (quoted by Hsu et al., ONR Technical Report No. 13, 1988).", "The measured activation energy for migration of its Ni atoms is 1.1 eV, for migration of a single vacancy, by positron annihilation and tracer self-diffusion (Smedskjaer et al., 1982).", "The measured elastic constants are C₁₁ = 261.2 GPa, C₁₂ = 150.8 GPa and C₄₄ = 131.7 GPa, extrapolated to 0 K (quoted by Li et al., arXiv:2102.01972, 2021). In a magnet, the spins and their domains can soften a measured modulus.", "Zero-point motion, which a calculated cohesive energy leaves out, lowers the real one.", "A real order can be non-collinear, or repeat over a longer distance than any of the few arrangements that are calculated.", "A measured moment includes the orbital part, which a calculation without spin–orbit coupling leaves out.", "Measured: Sommerfeld coefficient 7.28 mJ/(K²·mol of atoms) (low temperature).", "Measured: Sommerfeld coefficient 7.3 mJ/(K²·mol of atoms) (calorimetry).", "Measured: Sommerfeld coefficient 7.02 mJ/(K²·mol of atoms) (low temperature, low-temperature heat capacity).", "Measured: cohesive energy 102.7 kcal/mol (heat of atomization).", "Measured: cohesive energy 4.46 eV per atom (sublimation energy).", "Measured: cohesive energy 431 kJ/mol.", "Measured: density 8906 kg/m³ (293 K, 99.9% pure).", "Measured: density 8.85 g/cm³ (fcc).", "Measured: density 8.902 g/cm³ (cubic close-packed, 298 K).", "Measured: saturation moment per atom 0.6 μB (bulk).", "Measured: saturation moment per atom 0.62 μB (experimental value quoted from the CRC Handbook).", "Measured: saturation moment per atom 0.61 μB (fcc).", "Measured: volume 10.94 Å³/atom (293 K, diffraction).", "Measured: volume 10.94 Å³/atom (diffraction)."], "structure": {"cell": {"a": 3.478}, "sites": [["Ni", "4a", 0, 0, 0]], "relaxed_in": "r²SCAN", "before_relaxation": {"source": "a calculated one from the Open Quantum Materials Database", "space_group": "Im-3m", "cell": {"a": 2.79}, "sites": [["Ni", "2a", 0, 0, 0]]}}, "notes_on_the_results": {"notes": ["The crystal's relaxation began in space group Im-3m with 1 atom in the primitive cell, and didn't keep that symmetry.", "The formation energy is relative to ferromagnetic fcc Ni.", "Only estimates put some other structures of this formula higher, so one may still be lower. They rest partly on a stored DFT result in the DFT code's r²SCAN, and partly on a structure that a learned potential relaxed, and DFT didn't. The nearest are in space groups P6_3/mmc and Im-3m, and are estimated to lie about 45 and 120 meV per atom higher.", "The relaxed crystal is itself among the listed phases, one from the Materials Project, and the Materials Project or the COD lists a sample in its space group."]}, "run_times": {"relaxation_and_ground_state": ["r²SCAN single point, 12 runs: from 2 s (1 atom, 18×18×18 k-mesh, light settings) to 33 s (4 atoms, 2,000 k-points, spin-polarised, light settings) on 4 vCPUs, summing to 2.6 min.", "r²SCAN relaxation, 5 runs (spin-polarised): from 28 s (1 atom, 21×21×21 k-mesh, 4 steps) to 4.4 min (4 atoms, 968 k-points, 20 steps) on 4 vCPUs, summing to 7.5 min.", "r²SCAN relaxation, 5 runs (spin-polarised): from 35 s (2 atoms, 4,000 k-points, 5 steps) to 1.9 min (2 atoms, 4,536 k-points, 20 steps) on 16 vCPUs (AMD EPYC), summing to 5.5 min.", "r²SCAN single point with band energies (1 atom, 27×27×27 k-mesh, bands at 1,489 k-points, spin-polarised): 38 s on 4 vCPUs (Intel Xeon).", "Together these used 2.2 vCPU-hours."]}}